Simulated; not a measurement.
{"material": "amorphous Ga₇₀Si₃₀ oxide", "nominal_atomic_percent": {"Ga": 26.42, "O": 62.26, "Si": 11.32}, "how_its_cells_were_made": "The learned potential PET-MAD-S 1.6 cooled 6 melts of about 98 atoms (starting temperature 3700 to 4200 K) at 80 to 92 K/ps, with its pressure corrected to DFT's, to 45% of their starting temperature, and then to 300 K in a few ps. VASP, in r²SCAN+rVV10 without spin, then relaxed each glass's atoms and volume at 0 K. Springs kept the hot anions from pairing. So fast a quench leaves more disorder than a real glass has, and the composition may really crystallise or unmix.", "cell": "Number 1 of 6. One cell's values scatter about the glass's.", "atoms_in_the_cell": {"Ga": 26, "O": 61, "Si": 11}, "structure": {"method": "A learned potential's quench, last relaxed in r²SCAN+rVV10 by our DFT code.", "cubic_cell_side_angstrom": 10.848, "positions_angstrom": {"Ga": [[6.82, 6.54, 4.58], [9.17, 5.21, 6.68], [3.69, 6.04, 5.84], [8.41, 3.98, 9.62], [1.53, 0.91, 2.99], [4.03, 10.59, 5.1], [1.26, 0.19, 6.18], [10.84, 2.46, 8.11], [5.42, 1.58, 3.66], [3.57, 0.83, 8.48], [3.73, 9.58, 2.16], [9.25, 4.75, 3.64], [4.93, 4.76, 3.47], [7.11, 9.84, 4.03], [3.42, 2.82, 5.85], [10.27, 6.59, 8.85], [10.81, 6.23, 1.14], [0.82, 7.62, 6.14], [6.78, 5.7, 1.23], [0.53, 3.34, 10.76], [8.08, 0.2, 0.7], [8.84, 1.37, 3.78], [7.43, 2.84, 1.8], [8.87, 7.75, 2.47], [3.13, 8.78, 7.91], [5.7, 9.92, 9.18]], "O": [[2.47, 1.08, 9.84], [10.08, 8.31, 9.22], [6.65, 5.39, 3.03], [4.3, 7.71, 6.87], [2.57, 0.06, 1.54], [9.41, 10.49, 10.54], [9.28, 5.92, 2.22], [4.98, 3.03, 10.35], [0.37, 0.81, 7.6], [7.29, 9.85, 2.02], [7.44, 8.02, 3.66], [7.74, 4.25, 0.53], [9.99, 8.13, 0.96], [3.1, 10.56, 6.94], [0.63, 4.28, 1.57], [2.96, 5.25, 2.96], [1.36, 3.54, 8.96], [3.91, 9.67, 9.27], [4.59, 1.52, 5.33], [5.03, 5.41, 0.79], [6.85, 9.66, 10.5], [0.22, 10.48, 2.99], [4.9, 6.46, 4.47], [4.65, 10.75, 3.26], [4.26, 4.23, 5.14], [5.43, 0.93, 8.9], [6.83, 7.17, 6.3], [0.77, 1.64, 0.76], [10.16, 8.04, 3.79], [2.68, 5.09, 7.07], [2.27, 0.25, 4.62], [8.96, 10.32, 4.41], [9.89, 2.87, 9.69], [8.74, 5.4, 8.48], [1.6, 2.68, 5.93], [8.34, 5.44, 5.11], [7.15, 2.96, 8.79], [4.91, 8.68, 1.14], [6.39, 9.25, 7.72], [3.14, 8.27, 3.26], [2.16, 2.65, 3.15], [5.58, 9.42, 5.28], [10.1, 3.49, 6.67], [10.82, 5.57, 10.29], [10.48, 6.47, 6.96], [1.61, 7.96, 7.72], [2.96, 3.73, 0.87], [3.54, 4.92, 9.48], [5.56, 3.03, 2.59], [0.41, 9.42, 5.57], [8.71, 1.42, 1.91], [3.54, 2.69, 7.77], [0.99, 9.8, 10.64], [0.07, 4.42, 4.36], [2.03, 6.74, 4.93], [7.31, 7.42, 0.99], [7.02, 0.87, 4.13], [8.29, 3.23, 3.45], [6.88, 1.57, 0.23], [10.46, 1.75, 4.62], [1.27, 6.92, 2.13]], "Si": [[6.16, 2.15, 9.73], [2.78, 4.09, 8.32], [10.4, 9.58, 4.14], [2.11, 3.97, 2.23], [10.31, 9.18, 10.55], [0.18, 3.12, 5.29], [2.34, 6.89, 3.29], [4.19, 4.32, 10.84], [5.81, 8.35, 6.56], [6.48, 8.82, 1.0], [1.65, 0.39, 0.17]]}}, "density": {"method": "The volume that VASP's r²SCAN+rVV10 gave after the learned potential's quench.", "known_error": "It was 4% from the measured density (root mean square) in 45 oxide glasses and dense films.", "g_per_cm3": 4.03}, "thermal_conductivity": {"method": "Calculated by the harmonic theory of Allen and Feldman, in r²SCAN+rVV10 without spin, by our plane-wave PAW DFT code. That relaxed the cell's atoms again at its volume, to 0.003 eV/Å, and found its force constants by perturbation theory, at 500 eV and Γ. They were interpolated to 4×4×4 wavevectors, with the long-ranged forces of the Born charges. A mode's diffusivity sums its couplings to the others by the heat flux, and we gave that sum's delta function a Gaussian's standard deviation of 1.3 meV, which is four spacings of the lower half of the modes. The modes have Bose–Einstein statistics, and the structure is frozen at every temperature. Anharmonicity, the long free paths of sound waves, any electrons' heat and a film's interfaces are left out.", "known_error": "It usually reads low, and it failed its check on films. For about 55 bulk oxide glasses at room temperature, it gave a median 0.8 of the measured value, and 0.65 to 1.1 for eight in ten. About a quarter of those were measured as diffusivities, which we multiplied by our own heat capacities. For 19 oxide and nitride films the median was 0.8 too, but that range was 0.5 to 1.6, and it predicted the changes between one laboratory's films no better than assuming none. In–Zn and In–Ga–Zn oxides read 0.45 to 0.75, and no oxide of Hf or Zr could be checked. Other temperatures are nearly unchecked, and the cold values can be much lower still, as Si₃N₄'s was at 100 K.", "at_300_k_w_per_m_k": 0.676, "along_x_y_and_z_at_300_k_w_per_m_k": [0.628, 0.71, 0.691], "by_temperature_w_per_m_k": {"100 K": 0.388, "150 K": 0.507, "200 K": 0.585, "250 K": 0.638, "300 K": 0.676, "400 K": 0.726, "500 K": 0.754, "600 K": 0.772}}, "dielectric_response": {"method": "Perturbation theory in r²SCAN+rVV10 by our DFT code, on a shifted 2×2×2 mesh, with the ions' part from the harmonic modes at Γ. One soft mode can dominate that part in a cell.", "known_error": "These weren't themselves checked against measurements. In 356 oxide cells both constants were a median 2% above those of a method in VASP, whose static constant erred by about 25% against measured oxides. That one was 1.6 to 1.8 times too high for five of nine films with much La or Zr, and only 0.4 to 0.6 of the four highest measured constants, those of Nb₂O₅, SrTa₂O₆, LaLuO₃ and a bismuth borate.", "electronic_dielectric_constant": 2.95, "static_dielectric_constant": 8.45, "mean_born_charges_e": {"Ga": 2.89, "O": -1.82, "Si": 3.25}}, "run_times": ["r²SCAN+rVV10 relaxation, perturbation theory with a field and Allen–Feldman sums in our DFT code (98 atoms): 514 s on 16 vCPUs (AMD EPYC)."]}